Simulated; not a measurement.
{"formula": "KNiFe2Cl8", "space_group": "C2/m", "property": "Bader charges", "method": {"name": "r²SCAN+U+rVV10 (U = 2.4 eV on Ni and 2.5 eV on Fe), with Bader's analysis of the density", "program": "our DFT code", "known_error": "In our tests on over 100 crystals, our DFT code's and VASP's mean charges of an element differed by 0.01 e in the median, and by about 0.3 e at most, in perchlorates, where our DFT code's match a calculation with all the electrons."}, "notes": ["Sites are numbered by element in the order of the structure's list, and are given only where an element's atoms differ by 0.05 e or more.", "A Bader charge is not an oxidation state: in a salt it's usually smaller, and in an alloy it also counts how the atoms share the space.", "Our own script averages the atoms' charges, and gives any maximum of the density on a bond between two like atoms of a non-metal or metalloid to those atoms.", "Electrons between the atoms, as in an electride, count as an atom's unless the density has a maximum there.", "The remaining notes are on the crystal's structure and ground state.", "r²SCAN+U+rVV10 can choose the wrong magnetic order, or give one to a crystal that really has none."], "caution": "The crystal's structure or ground state is in some doubt; see the notes after the results.", "structure": {"cell": {"a": 10.027, "b": 6.952, "c": 8.737, "beta": 98.14}, "sites": [["K", "2a", 0, 0, 0], ["Ni", "2c", 0, 0, 0.5], ["Fe", "4i", 0.3873, 0, 0.7131], ["Cl", "4i", 0.2361, 0, 0.4947], ["Cl", "4i", 0.3126, 0, 0.94], ["Cl", "8j", 0.0274, 0.2419, 0.7012]], "relaxed_in": "r²SCAN+U+rVV10 (U = 2.4 eV on Ni and 2.5 eV on Fe)", "starting_structure": "a calculated one from the Alexandria database"}, "values": {"mean_charges_e": {"K": 0.89, "Ni": 1.19, "Fe": 1.49, "Cl": -0.63}, "charges_of_unlike_sites_e": {"Cl1": -0.6, "Cl2": -0.66, "Cl3": -0.64}, "mean_basin_volumes_Å3": {"K": 22.1, "Ni": 10.1, "Fe": 12.1, "Cl": 29.8}}, "ground_state": {"method": "r²SCAN+U+rVV10", "program": "our DFT code", "energy_above_hull_meV_per_atom": 95, "magnetic_order": "ferrimagnetic", "kind_of_order_is_decided_in_this_method": false}, "notes_on_the_results": {"notes": ["The basins leave out 2% of the cell, where the density is under 0.001 electrons per bohr³.", "The remaining notes are on the crystal's structure and ground state.", "The magnetic order is undecided, since the lowest states are too close to rank with confidence.", "The ground state's Fermi level lies about 0.2 eV above a gap of about 1.1 eV, with 1 electron between them for every 12 atoms, and about 0.2 eV below a gap of about 1.5 eV, with 1 hole between them for every 12 atoms.", "The crystal comes out as a metal with its U, which suits insulators: a U favours moments, and an order of charges or orbitals that would open a gap can be missed."]}, "run_times": {"this_property": ["Our DFT code, r²SCAN+U+rVV10 single point with Bader charges (12 atoms, 384 k-points, spin-polarised): 99 s on 16 vCPUs (Intel Xeon)."]}}